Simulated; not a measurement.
{"formula": "KCuPuS3", "space_group": "Cmcm", "property": "effective masses", "method": {"name": "r²SCAN without spin–orbit coupling or phonons, as the bare bands' conductivity masses, averaged over each edge's carriers at 300 K", "program": "The DFT code and BoltzTraP2 26.3.1", "known_error": "We have no test on magnets or on bands as narrow as its electrons', whose masses depend strongly on the functional, and whose real carriers often hop as small polarons."}, "notes": ["A carrier's mass is the harmonic mean over directions.", "The distance to the next band is the least at one k-point, among the states within 0.1 eV of the edge.", "A density-of-states mass is that of one band with both spins which would hold as many carriers.", "The moments are held in their order, which a real crystal may have lost at 300 K. Another order, even of nearly the same energy, can halve or double a heavy mass.", "Values are capped at 50 mₑ. A heavier mass is only rough, and the interpolation's noise can make it far too light.", "In reality an actinide's 5f bands are much changed by spin–orbit coupling and by correlation, which are left out, so the figures for any edge that is made of them are only a rough guide.", "Coordinates of k are in the reciprocal axes of the conventional cell.", "The remaining notes are on the crystal's structure and ground state.", "A partly filled 5f shell has several states in r²SCAN, and a calculation can end in one that is up to 0.1 eV per atom above the lowest, with another gap and another ranking of the magnetic orders.", "r²SCAN puts the filled 5f levels of plutonium too high and the empty ones too low, so the real gap may be much wider than r²SCAN's.", "r²SCAN can choose the wrong magnetic order, or give one to a crystal that really has none."], "caution": "Some of these results are doubtful; see the notes after them.", "structure": {"cell": {"a": 3.994, "b": 13.852, "c": 10.314}, "sites": [["K", "4c", 0, 0.257, 0.25], ["Cu", "4c", 0, 0.5342, 0.25], ["Pu", "4a", 0, 0, 0], ["S", "4c", 0, 0.9394, 0.25], ["S", "8f", 0, 0.3775, 0.5632]], "relaxed_in": "r²SCAN", "starting_structure": "a calculated one from the Alexandria database"}, "values": {"electron_mass_mₑ": 7.4, "electron_masses_by_direction_mₑ": {"along a": 4.2, "along c": 6.2, "along b": "over 50"}, "electron_density_of_states_mass_mₑ": 6.6, "effective_density_of_conduction_states_at_300_K_per_cm3": 4.2e+20, "conduction_bottom_at": "zone-boundary point k = (0.5, 0.5, 0)", "distance_to_the_next_conduction_band_of_its_spin_eV": 0.0, "distance_to_the_conduction_bottom_of_the_other_spin_eV": 1.32, "hole_mass_mₑ": 2.5, "hole_masses_by_direction_mₑ": {"along c": 1.1, "along a": 4.9, "along b": 16}, "hole_density_of_states_mass_mₑ": 2.5, "effective_density_of_valence_states_at_300_K_per_cm3": 9.6e+19, "valence_top_at": "Γ", "distance_to_the_next_valence_band_of_its_spin_eV": 0.2, "distance_to_the_valence_top_of_the_other_spin_eV": 0.44}, "ground_state": {"method": "r²SCAN", "program": "dft", "energy_above_hull_meV_per_atom": 0, "magnetic_order": "ferromagnetic", "kind_of_order_is_decided_in_this_method": false}, "notes_on_the_results": {"notes": ["Electrons, whose edge lies at the zone-boundary point k = (0.5, 0.5, 0): 4.16 mₑ along a, 6.18 along c and over 1500 along b, with a harmonic mean of 7.44. Their density-of-states mass, that of one band with both spins which would hold as many carriers as all their valleys do, is 6.58 mₑ. At the edge's own wavevector, the next band of its spin lies 0.13 eV higher. Among the states within 0.1 eV of the edge, that vertical distance falls to zero. The other spin's edge lies about 1.32 eV higher.", "HSE06 puts the conduction bottom near k = (0.33, 1, 0), so the electrons' masses may differ from these.", "The gap of these bands, 0.25 eV, is well under HSE06's, 1.30, so their edges may be other states than the real ones, or have other shapes.", "A check of the slopes at some points suggests that the interpolation makes the electrons about 7% too light.", "The remaining notes are on the crystal's structure and ground state.", "The ground state's moments on plutonium are the spins alone, without the orbital moments that spin–orbit coupling brings. The real moments on plutonium, and their order, may be quite different, or they may vanish.", "The magnetic order is undecided, since the lowest states are too close to rank with confidence."]}, "run_times": {"this_property": ["r²SCAN single point with band energies, 6 runs (12 atoms, 144 k-points, spin-polarised): from 40 s (bands at 48 k-points) to 2.4 min (bands at 265 k-points) on 16 vCPUs (Intel Xeon), summing to 11 min.", "BoltzTraP2, band interpolation and Boltzmann transport (12 atoms, 14 bands, 547 irreducible k-points): 20 s on 4 vCPUs (AMD EPYC).", "Together these used 2.9 vCPU-hours."]}}